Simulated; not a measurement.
{"formula": "SrPdAgSn2", "space_group": "I-4m2", "property": "orbital make-up of the electronic states", "method": {"name": "r²SCAN, with Löwdin's projections of the states", "program": "our DFT code", "known_error": "In our tests on 61 crystals, our DFT code and VASP agreed within 0.05 eV on a centre and 1 point on a share nine times in ten, but another choice of orbitals often changes a share by 10 to 60% of itself, and typically moves a centre by 0.1 eV, or by 0.3 for an early metal's d and 0.7 for a metal's p."}, "notes": ["Our DFT code projects the states on free atoms' orbitals, made orthogonal by Löwdin's method, and our own script averages over energy, so counts and shares are approximate.", "A shell's centre is the mean energy of the middle 80% of its filled states, over all its element's atoms, and its marks are the means around their 10% and 90% points. Its count includes its share of the bonds, so a formally empty shell has one too.", "Energies are from the Fermi level, and states are counted down to −12 eV, or −17 for Sn 5s and Sn 5p. A shell may have gaps between its marks, so its centre is a mean and needn't be a level. Weight in a distant band can pull a mark far out, and the centre too.", "Densities of states are of both spins, and are converged to about 5%, except beside narrow peaks and in dips. Those at the Fermi level are averaged over about 0.1 eV, so beside a steep edge they take in its tail.", "The rest of the states lies in shells that aren't named, such as most elements' outer s, or in no orbital, as between the atoms. Most metals' empty p shells aren't projected on, so their neighbours' counts and shares take in part of that weight.", "The empty d shell of Sr is projected on for the shares, and not for the counts.", "The d shell of Sr is wide enough to take in part of the neighbours' states, so its weight at the Fermi level can be too high.", "These states are calculated without spin–orbit coupling, which would split Sn 5p."], "values": {"filled_shells": {"Pd 4d": {"electrons_per_atom": 9.4, "centre_eV": -2.92, "lower_mark_eV": -3.9, "upper_mark_eV": -1.5}, "Ag 4d": {"electrons_per_atom": 9.8, "centre_eV": -5.31, "lower_mark_eV": -5.9, "upper_mark_eV": -4.3}, "Sn 5s": {"electrons_per_atom": 1.5, "centre_eV": -7.53, "lower_mark_eV": -9.1, "upper_mark_eV": -2.3}, "Sn 5p": {"electrons_per_atom": 3.2, "centre_eV": -2.57, "lower_mark_eV": -5.7, "upper_mark_eV": -0.4}}, "states_at_the_fermi_level_per_eV_per_atom": 0.44, "mean_states_per_eV_per_atom_in_ranges_from_the_fermi_level": {"−1.5 to 0 eV": 0.55, "−0.3 to 0 eV": 0.5, "0 to 0.3 eV": 0.39, "0 to 1.5 eV": 0.32}, "shares_at_the_fermi_level_percent": {"Sn 5p": 49, "Sr 4d": 21, "Pd 4d": 14, "Sn 5s": 5, "Ag 4d": 4, "the rest": 8}, "states_at_the_fermi_level_per_eV_per_atom_of_its_element": {"Sr 4d": 0.47, "Pd 4d": 0.31, "Ag 4d": 0.079, "Sn 5s": 0.052, "Sn 5p": 0.54}}, "structure": {"cell": {"a": 4.732, "c": 11.027}, "sites": [["Sr", "2a", 0, 0, 0], ["Pd", "2c", 0, 0.5, 0.25], ["Ag", "2d", 0, 0.5, 0.75], ["Sn", "4e", 0, 0, 0.3697]], "relaxed_in": "r²SCAN", "starting_structure": "a calculated one from the Alexandria database"}, "ground_state": {"method": "r²SCAN", "program": "our DFT code", "energy_above_hull_meV_per_atom": 44, "magnetic_order": "none"}, "notes_on_the_results": {"notes": ["Within 1.5 eV of the Fermi level the density of states, per eV and atom and averaged over about 0.1 eV, is highest (0.79) at the lower end of that range. Within 1.5 eV of the Fermi level it is lowest (0.22) at the upper end of that range."]}, "run_times": {"this_property": ["Our DFT code, r²SCAN single point with density of states, 2 runs (5 atoms, 8×8×8 k-mesh, 15×15×15 k-mesh for the density of states): 48 to 53 s each on 4 vCPUs (AMD EPYC).", "Of these, the runs added for the analysis of the shells (methods run: r²SCAN) used 3.5 vCPU-minutes.", "Of these, the runs added for the analysis of the Fermi level (methods run: r²SCAN) used 3.2 vCPU-minutes.", "A calculation may also rest on runs that weren't added for it."]}}